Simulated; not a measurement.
{"formula": "Er5Si4", "space_group": "Pnma", "property": "plasma frequency and Fermi velocity", "method": {"name": "r²SCAN", "program": "Our DFT code and BoltzTraP2 26.3.1", "known_error": "In our tests on 28 metals, its plasma frequencies missed the measured ones by 13% in the median and were mostly too high, most of all in the magnets Fe and FeSn, at 1.7 and 2.6 times the measured."}, "notes": ["BoltzTraP2 interpolated the bands from 855 irreducible k-points. The sums over the Fermi surface are at 300 K, without spin–orbit coupling. The plasma frequency is Drude's, unscreened. All electrons are taken to have one mean free path λ, which isn't calculated. Correlations that make electrons heavier are left out.", "These are the figures of the magnetic order that is given, and can change much with that order.", "The remaining notes are on the crystal's structure and ground state.", "Er is calculated as trivalent, with its 4f electrons held in the core, so their moment and levels are left out. Its PAW file is pslibrary's, regenerated with an added f projector that was set by agreement with VASP."], "caution": "The crystal's structure or ground state is in some doubt; see the notes after the results.", "structure": {"cell": {"a": 7.345, "b": 14.392, "c": 7.592}, "sites": [["Er", "4c", 0.1469, 0.25, 0.0099], ["Er", "8d", 0.0289, 0.5988, 0.6828], ["Er", "8d", 0.1833, 0.6232, 0.1788], ["Si", "4c", 0.0189, 0.25, 0.6047], ["Si", "4c", 0.2659, 0.25, 0.3708], ["Si", "8d", 0.1458, 0.0404, 0.9721]], "relaxed_in": "r²SCAN", "starting_structure": "a measured one from the Crystallography Open Database"}, "values": {"plasma_frequency_eV": 1.72, "rms_fermi_velocity_1e5_m_per_s": 1.94, "resistivity_times_mean_free_path_1e-16_ohm_m2": 35.2, "lowest_plasma_frequency_eV": 1.31, "highest_plasma_frequency_eV": 1.91, "resistivity_times_mean_free_path_along_best_axis_1e-16_ohm_m2": 29.8, "resistivity_times_mean_free_path_along_worst_axis_1e-16_ohm_m2": 49.8, "spin_polarisation_of_current_percent": 17}, "ground_state": {"method": "r²SCAN", "program": "our DFT code", "energy_above_hull_meV_per_atom": 21, "magnetic_order_without_4f_moments": "ferromagnetic", "kind_of_order_is_decided_in_this_method": false}, "notes_on_the_results": {"notes": ["The plasma frequency is 1.91 eV along a, 1.88 along c and 1.31 along b, with a root mean square of 1.72.", "The resistivity times λ is 29.8 × 10⁻¹⁶ Ω m² along a, 31.7 along c and 49.8 along b, with a harmonic mean of 35.2.", "The mean plasma frequency is 1.32 eV for the majority spin and 1.11 eV for the minority spin, which add in squares. In these sums the two spins have 0.40 and 0.27 states per eV and atom, with root-mean-square velocities of 1.92 and 1.97 × 10⁵ m/s. With one relaxation time, the current's spin polarisation is 17%, in favour of the majority spin.", "The remaining notes are on the crystal's structure and ground state.", "The magnetic order is undecided, since the lowest states are too close to rank with confidence. DFT often gives a metal weak moments, outside its 4f shells, that the real one lacks, so this one's may not be real. In the real crystal, ordered 4f spins can induce such weak moments, and set their order."]}, "run_times": {"this_property": ["Our DFT code, r²SCAN single point with band energies, 11 runs (36 atoms, 120 k-points, spin-polarised): from 83 s (bands at 27 k-points) to 5.5 min (bands at 320 k-points) on 16 vCPUs (AMD EPYC), summing to 44 min.", "BoltzTraP2, band interpolation and Boltzmann transport, 5 runs (36 atoms, 32 bands): from 3 s (27 irreducible k-points) to 15 s (855 irreducible k-points) on 4 vCPUs (AMD EPYC), summing to 33 s.", "Together these used 12 vCPU-hours."]}}